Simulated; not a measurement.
{"formula": "BaGa2Te4", "space_group": "Cccm", "property": "Bader charges", "method": {"name": "r²SCAN+rVV10, with Bader's analysis of the density", "program": "our DFT code", "known_error": "In our tests on over 100 crystals, our DFT code's and VASP's mean charges of an element differed by 0.01 e in the median, and by about 0.3 e at most, in perchlorates, where our DFT code's match a calculation with all the electrons."}, "notes": ["A Bader charge is not an oxidation state: in a salt it's usually smaller, and in an alloy it also counts how the atoms share the space.", "Our own script averages the atoms' charges, and gives any maximum of the density on a bond between two like atoms of a non-metal or metalloid to those atoms.", "The values leave out spin–orbit coupling.", "The remaining notes are on the crystal's structure and ground state.", "Without spin–orbit coupling, a narrow gap in r²SCAN+rVV10 of a compound of Sb, Te, Hg or Tl can be too wide as well as too narrow.", "With spin–orbit coupling a gap in r²SCAN+rVV10 is usually too narrow, so it needn't be nearer the real one than the gap without."], "values": {"mean_charges_e": {"Ba": 1.44, "Ga": 0.72, "Te": -0.72}, "mean_basin_volumes_Å3": {"Ba": 29.0, "Ga": 17.0, "Te": 44.2}}, "structure": {"cell": {"a": 6.743, "b": 12.023, "c": 12.06}, "sites": [["Ba", "4a", 0, 0, 0.25], ["Ga", "8l", 0.0007, 0.2551, 0], ["Te", "8k", 0.25, 0.25, 0.1686], ["Te", "8l", 0.2433, 0.9186, 0]], "relaxed_in": "r²SCAN+rVV10", "starting_structure": "a calculated one from the Alexandria database"}, "ground_state": {"method": "r²SCAN+rVV10", "program": "our DFT code", "energy_above_hull_meV_per_atom": 0, "magnetic_order": "none"}, "run_times": {"this_property": ["Our DFT code, r²SCAN+rVV10 single point with Bader charges (14 atoms, 108 k-points): 23 s on 16 vCPUs (AMD EPYC)."]}}